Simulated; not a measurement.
{"formula": "Au3InGaSn", "space_group": "P2_1/m", "property": "Mössbauer parameters", "of": {"nucleus": "197Au"}, "method": {"name": "r²SCAN", "program": "dft", "known_error": "Those of linear gold(I) were 11 to 38% too small, and those of square-planar gold(III) up to 1.9 mm/s off, most of all where the measured one is near zero."}, "notes": ["Spin–orbit coupling is left out, which can move the gradients at and beside Au, In and Sn. In our tests it moved some heavy elements' by next to nothing, and Bi's in Bi₂Se₃ by over half.", "The line was fitted to shifts from −1.47 to +2.45 mm/s, so one outside that range may be further off."], "caution": "Some of these results are doubtful; see the notes after them.", "structure": {"cell": {"a": 7.764, "b": 3.893, "c": 8.128, "beta": 93.91}, "sites": [["Au", "2e", 0.1071, 0.25, 0.2068], ["Au", "2e", 0.3817, 0.25, 0.9279], ["Au", "2e", 0.7465, 0.25, 0.5537], ["In", "2e", 0.4788, 0.25, 0.3004], ["Ga", "2e", 0.8316, 0.25, 1.0023], ["Sn", "2e", 0.1305, 0.25, 0.6611]], "relaxed_in": "r²SCAN", "starting_structure": "a calculated one from the Alexandria database"}, "values": {"sites": {"Au1": {"isomer_shift_mm_per_s": null, "quadrupole_splitting_mm_per_s": -0.78, "Vzz_1e21_V_per_m2": -6.91, "asymmetry": 0.63, "Vzz_axis": "towards a neighbouring Ga"}, "Au2": {"isomer_shift_mm_per_s": null, "quadrupole_splitting_mm_per_s": 0.88, "Vzz_1e21_V_per_m2": 7.73, "asymmetry": 0.65, "Vzz_axis": "at 55° to its shortest bond (to Ga)"}, "Au3": {"isomer_shift_mm_per_s": null, "quadrupole_splitting_mm_per_s": -0.52, "Vzz_1e21_V_per_m2": -4.49, "asymmetry": 0.73, "Vzz_axis": "at 21° to its shortest bond (to In)"}}}, "ground_state": {"method": "r²SCAN", "program": "dft", "energy_above_hull_meV_per_atom": 33, "magnetic_order": "none"}, "notes_on_the_results": {"notes": ["The parameters are for atoms at rest. Velocities are for the γ ray of 77.3 keV. The splitting has the sign of eQVzz, for the ground level's tabulated quadrupole moment Q of +547 mb (Stone, IAEA, INDC(NDS)-0833, 2021). A site's number counts its element's sites in the structure's order.", "At Au1 the isomer shift comes out as +3.59 mm/s.", "At Au2 the isomer shift comes out as +3.35 mm/s.", "At Au2, a coarser mesh of k-points changes the quadrupole splitting by 0.08 mm/s.", "At Au3 the isomer shift comes out as +3.70 mm/s.", "At Au3, a coarser mesh of k-points changes the quadrupole splitting by 0.07 mm/s.", "By Löwdin's projections in the DFT code, Au1's d orbitals hold 9.60 electrons, and dxy + dx²−y² − (dxz + dyz)/2 − dz² is +0.01, with z along the axis of Vzz; Au2's d orbitals hold 9.61 electrons, and dxy + dx²−y² − (dxz + dyz)/2 − dz² is −0.01, with z along the axis of Vzz; Au3's d orbitals hold 9.64 electrons, and dxy + dx²−y² − (dxz + dyz)/2 − dz² is 0.00, with z along the axis of Vzz. These counts move charge from anions to cations, so they compare only between sites with like neighbours, and to about 0.03 electron. A positive imbalance makes Vzz more positive, but uneven p orbitals, which aren't counted, often outweigh it.", "The isomer shift is against a source in Pt, from the density at the nucleus by a straight line that is fitted to the measured shifts of 12 sites. It misses those by nearly a fifth of their range, so the shift isn't given as a value."]}, "run_times": {"this_property": ["r²SCAN single point with electric field gradients (12 atoms, 784 k-points): 21 s on 16 vCPUs (Intel Xeon).", "r²SCAN single point with electric field gradients on a coarser k-mesh as a check (12 atoms, 378 k-points): 57 s on 4 vCPUs (Intel Xeon).", "r²SCAN single point (12 atoms, 378 k-points): 23 s on 16 vCPUs (AMD EPYC).", "Together these used 16 vCPU-minutes."]}}